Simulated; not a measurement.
{"material": "amorphous SiO₂/largely crystalline HfO₂ with an oxide layer of 75% Y and 25% Sr", "family": "dipole layers between amorphous silica and largely crystalline hafnia", "design": {"dopant": "Sr", "codopant": "Y", "share": 75}, "added_cations_1e14_per_cm2": {"Sr": 1.81, "Y": 5.44}, "method": "Learned potentials made this structure. NEP89 quenched the two films, and PET-MAD relaxed them, and then, with every mass set to 25 u, melted the middle of the stack at 5000 K, held it at 3200 K for 4.5 ps, cooled it to 1400 K in 9 ps and then to 100 K, and relaxed it. r²SCAN at 500 eV (PAW, Γ point, dipole correction) then relaxed it for up to 12 steps, towards 0.12 eV/Å. Atoms tagged 0 stayed where the potentials put them, and those tagged 2 moved as one body. The undoped stacks' and crystalline oxides' values were calculated beforehand in the DFT code, with the same PAW files. A threshold shift is the vacuum step of a blank, which is the same stack with a layer of HfO₂, less this stack's.", "check_against_measurements": "This method missed its check: for six elements, differences between mean shifts were 0.32 V off, where 0.25 was allowed and predicting no change gives 0.44. That supports a large change's direction, and not its size. The other quantities are unchecked. Measured with Sr alone, in other stacks: the most negative of five caps of unknown dose (Kirsch et al., Applied Physics Letters, 2008), whose shifts were 0.25 to 0.6 V in size (Sivasubramani et al., VLSI Symposium 2007). Measured with Y alone, in other stacks: −0.14 V for 0.1 nm of its oxide, and −0.22 V for 0.7 nm (Zheng et al., IEEE Transactions on Electron Devices, 2022).", "limits": "There is no silicon channel, gate metal or fixed charge, and the layer was put at the interface by hand. The potentials have no explicit long-range electrostatics. PET-MAD's energies favour large dipoles more than r²SCAN's do, so it probably exaggerates differences between layers. The slab's free faces can set its gap. The melt's height is fixed by an assumed volume for each oxide, which the added thickness mostly repeats.", "note": "This is one small glass. Its step scatters from glass to glass by 0.6 to 1.2 V, depending on the layer, so only the mean of many is a prediction. A state's shares are as the DFT code divides it among the atoms, and another division would give other shares.", "zero_of_the_shifts": "The blank only adds HfO₂ to HfO₂, which should shift nothing, yet its vacuum step lies 0.26 ± 0.05 V from that of the stack with no layer, for an unknown cause. So the zero of these shifts is unsure by about that much, and those from the blank were mostly more negative than the measured ones.", "threshold_shift_of_all_cells_V": {"mean": -0.587, "standard_error": 0.08, "cells": 128, "mean_from_the_stack_with_no_layer": -0.322}, "r2SCAN": {"vacuum_step_hafnia_less_silica_eV": -2.464, "slab_gap_eV": 2.809, "highest_filled_state_shares": {"O": 0.95, "Si": 0.01, "Hf": 0.01, "Y": 0.02, "Sr": 0.01}, "lowest_empty_state_shares": {"O": 0.4, "Si": 0.0, "Hf": 0.6, "Y": 0.0, "Sr": 0.0}, "threshold_shift_V": 1.373, "largest_force_left_eV_per_angstrom": 0.102, "dopants": {"Sr": {"effective_coordination_number": 6.52, "oxygen_bond_angstrom": 2.615, "share_of_its_oxygens_on_Si": 0.6, "share_of_its_oxygens_on_Hf": 0.47}, "Y": {"effective_coordination_number": 4.74, "oxygen_bond_angstrom": 2.236, "share_of_its_oxygens_on_Si": 0.48, "share_of_its_oxygens_on_Hf": 0.63}}, "Si_O_Si_bridges": 40, "oxygens_on_one_Si": 16, "O_O_bonds": 0}, "structure_from_the_learned_potentials": {"cell_angstrom": [10.5, 10.5, 29.0], "elements": "O O O Si O O Si Si O O O O O O Si O O Si Si O O O Si O O Si Si Si Si O O O Si Si O O O O O O O O O Si O Si O O O O O O Si Si Si O Si O Si O Si O O Si O Si Si O O O O O O O Hf Hf O O O Hf O O O Hf O Hf Hf O O O O Hf O Hf O O Hf O Hf O Hf O O Hf O Hf O O O O O O Hf O O O O Hf Hf Hf O O O O O Hf O Hf O O O Hf Hf Hf O O Hf O Hf O O O O O O O O O Y O O O Sr O Y Y Sr O O Y O Y Y", "tags": "0101010001001100011110011111000000101000011100110011001110000000111100112121111221111222211111112111122221221222211122112221111212112112212211211111111111111111111", "positions_angstrom": [[1.491, 1.993, 8.852], [2.465, 4.619, 10.277], [9.067, 2.102, 5.346], [2.886, 5.971, 11.201], [9.126, 8.83, 7.503], [3.548, 5.228, 15.144], [10.117, 4.784, 8.227], [3.852, 3.66, 6.515], [1.049, 8.034, 7.57], [5.198, 8.545, 10.084], [8.272, 7.332, 5.503], [5.706, 0.946, 8.073], [7.356, 2.161, 9.735], [0.233, 10.169, 9.004], [5.2, 6.271, 7.129], [8.322, 10.027, 5.308], [3.523, 3.583, 8.075], [0.626, 0.983, 9.841], [9.769, 4.644, 11.389], [8.469, 3.684, 11.507], [9.76, 8.652, 12.187], [2.605, 4.09, 5.602], [10.39, 8.672, 8.506], [1.637, 0.451, 11.038], [7.697, 7.726, 10.618], [8.28, 2.143, 11.056], [6.606, 8.921, 10.76], [8.244, 5.197, 15.182], [1.323, 4.971, 5.977], [8.034, 4.657, 5.7], [4.728, 7.453, 6.123], [4.507, 6.543, 8.577], [7.152, 0.854, 8.824], [3.943, 8.838, 6.419], [2.822, 7.391, 10.271], [4.949, 4.838, 6.425], [10.182, 4.663, 9.807], [9.481, 3.463, 7.523], [6.614, 1.457, 5.627], [8.233, 0.871, 7.605], [0.058, 4.29, 5.237], [7.247, 10.113, 9.837], [0.311, 4.097, 12.453], [3.988, 7.907, 9.252], [1.112, 4.947, 7.605], [1.286, 8.006, 5.958], [9.809, 1.588, 10.627], [3.558, 2.229, 10.328], [4.82, 10.1, 5.992], [6.773, 6.34, 7.39], [7.68, 1.389, 12.337], [10.195, 7.706, 9.766], [9.26, 3.594, 5.906], [5.319, 1.043, 6.482], [2.679, 3.207, 9.391], [1.899, 6.459, 12.455], [3.055, 1.224, 11.501], [9.29, 6.03, 7.588], [9.034, 8.709, 5.879], [0.013, 8.662, 5.229], [8.076, 6.075, 6.506], [2.578, 8.879, 5.569], [1.52, 6.485, 5.48], [8.101, 0.973, 5.982], [4.144, 0.109, 11.799], [3.763, 4.5, 16.566], [9.239, 7.598, 11.065], [9.337, 6.152, 11.754], [3.565, 8.89, 7.998], [4.25, 2.17, 6.086], [2.733, 2.11, 12.786], [7.083, 5.848, 14.257], [7.033, 5.253, 23.064], [9.092, 8.641, 16.314], [4.321, 5.49, 23.164], [5.589, 8.556, 19.243], [8.246, 5.858, 16.709], [4.885, 1.041, 17.496], [9.454, 3.923, 18.912], [4.438, 1.587, 23.204], [8.345, 0.138, 23.206], [6.053, 0.017, 19.85], [2.015, 0.176, 19.511], [8.234, 10.364, 16.916], [5.305, 4.27, 17.146], [7.103, 7.18, 22.378], [1.539, 3.446, 21.595], [5.4, 7.203, 23.597], [0.119, 3.37, 23.183], [6.684, 9.101, 17.704], [4.192, 2.732, 19.32], [2.817, 1.708, 14.732], [1.082, 8.463, 17.406], [5.07, 9.589, 16.15], [8.349, 1.406, 20.722], [4.012, 8.762, 18.029], [9.696, 8.96, 22.999], [3.421, 9.186, 20.997], [4.469, 4.797, 19.315], [0.927, 5.317, 16.705], [9.677, 1.948, 19.152], [8.162, 7.938, 23.771], [8.448, 6.063, 21.233], [9.311, 4.99, 22.758], [5.828, 1.837, 21.771], [2.728, 1.678, 18.117], [2.852, 1.997, 22.122], [5.031, 5.277, 21.349], [4.89, 2.362, 14.449], [2.467, 4.903, 22.601], [3.116, 10.379, 23.363], [8.62, 8.894, 21.289], [6.523, 3.759, 21.616], [6.542, 3.831, 19.646], [1.114, 2.758, 18.618], [1.861, 6.984, 19.86], [10.394, 6.65, 23.244], [4.311, 8.817, 22.833], [10.198, 6.932, 16.57], [0.584, 9.887, 15.84], [4.768, 3.537, 23.678], [5.629, 10.398, 23.324], [8.156, 3.177, 22.662], [2.1, 0.554, 16.613], [5.832, 6.57, 19.202], [0.942, 4.975, 18.687], [2.535, 4.45, 20.09], [9.522, 1.682, 22.54], [7.611, 1.76, 17.846], [0.343, 0.232, 23.151], [3.156, 2.985, 16.573], [5.956, 1.765, 19.002], [6.965, 10.497, 21.698], [2.228, 8.704, 18.951], [4.021, 10.413, 14.748], [3.014, 7.23, 23.059], [1.825, 0.101, 21.63], [9.838, 0.324, 18.069], [1.431, 6.708, 21.852], [5.936, 8.651, 21.43], [0.394, 1.725, 20.98], [0.233, 4.997, 21.166], [0.973, 8.676, 21.967], [10.037, 6.487, 18.567], [3.177, 5.344, 17.857], [6.694, 0.214, 15.469], [6.512, 9.185, 12.346], [1.322, 0.098, 14.087], [1.337, 8.74, 12.819], [5.454, 8.041, 15.058], [9.436, 0.488, 15.423], [8.143, 3.59, 15.156], [8.036, 8.214, 14.044], [1.271, 2.983, 14.803], [1.237, 5.023, 14.24], [5.028, 6.261, 13.874], [9.944, 2.025, 13.632], [0.764, 8.081, 14.83], [9.668, 5.9, 14.722], [8.077, 5.62, 18.92], [4.328, 5.827, 11.9], [5.695, 0.602, 13.176], [6.359, 2.588, 15.905]]}, "structure_after_r2SCAN": {"cell_angstrom": [10.5, 10.5, 29.0], "elements": "O O O Si O O Si Si O O O O O O Si O O Si Si O O O Si O O Si Si Si Si O O O Si Si O O O O O O O O O Si O Si O O O O O O Si Si Si O Si O Si O Si O O Si O Si Si O O O O O O O Hf Hf O O O Hf O O O Hf O Hf Hf O O O O Hf O Hf O O Hf O Hf O Hf O O Hf O Hf O O O O O O Hf O O O O Hf Hf Hf O O O O O Hf O Hf O O O Hf Hf Hf O O Hf O Hf O O O O O O O O O Y O O O Sr O Y Y Sr O O Y O Y Y", "tags": "0101010001001100011110011111000000101000011100110011001110000000111100112121111221111222211111112111122221221222211122112221111212112112212211211111111111111111111", "positions_angstrom": [[1.491, 1.993, 8.852], [2.501, 4.56, 10.256], [9.067, 2.102, 5.346], [3.026, 5.882, 11.13], [9.126, 8.83, 7.503], [3.839, 4.871, 14.934], [10.117, 4.784, 8.227], [3.852, 3.66, 6.515], [1.049, 8.034, 7.57], [5.3, 8.497, 10.009], [8.272, 7.332, 5.503], [5.706, 0.946, 8.073], [7.311, 2.15, 9.758], [0.22, 10.163, 9.027], [5.2, 6.271, 7.129], [8.322, 10.027, 5.308], [3.523, 3.583, 8.075], [0.61, 0.998, 9.823], [9.802, 4.577, 11.378], [8.431, 3.718, 11.477], [9.911, 8.589, 12.136], [2.605, 4.09, 5.602], [10.39, 8.672, 8.506], [1.602, 0.517, 11.053], [7.84, 7.657, 10.505], [8.269, 2.166, 11.053], [6.724, 8.825, 10.662], [8.52, 4.955, 14.998], [1.323, 4.971, 5.977], [8.034, 4.657, 5.7], [4.728, 7.453, 6.123], [4.507, 6.543, 8.577], [7.152, 0.854, 8.824], [3.943, 8.838, 6.419], [2.889, 7.39, 10.32], [4.949, 4.838, 6.425], [10.2, 4.631, 9.799], [9.481, 3.463, 7.523], [6.614, 1.457, 5.627], [8.233, 0.871, 7.605], [0.058, 4.29, 5.237], [7.306, 10.086, 9.802], [0.359, 3.907, 12.357], [4.021, 7.914, 9.245], [1.112, 4.947, 7.605], [1.286, 8.006, 5.958], [9.789, 1.616, 10.584], [3.601, 2.153, 10.254], [4.82, 10.1, 5.992], [6.773, 6.34, 7.39], [7.748, 1.349, 12.328], [10.313, 7.65, 9.735], [9.26, 3.594, 5.906], [5.319, 1.043, 6.482], [2.698, 3.156, 9.369], [2.103, 6.26, 12.45], [3.103, 1.155, 11.428], [9.29, 6.03, 7.588], [9.034, 8.709, 5.879], [0.013, 8.662, 5.229], [8.076, 6.075, 6.506], [2.578, 8.879, 5.569], [1.52, 6.485, 5.48], [8.101, 0.973, 5.982], [4.128, -0.033, 11.674], [4.082, 4.179, 16.364], [9.364, 7.538, 11.027], [9.467, 6.112, 11.767], [3.565, 8.89, 7.998], [4.25, 2.17, 6.086], [2.927, 2.054, 12.738], [7.356, 5.628, 14.098], [7.468, 4.876, 22.827], [9.347, 8.334, 16.265], [4.756, 5.114, 22.927], [5.877, 8.222, 19.029], [8.531, 5.578, 16.536], [5.135, 0.685, 17.363], [9.812, 3.575, 18.665], [4.873, 1.211, 22.966], [8.78, -0.238, 22.969], [6.44, -0.338, 19.642], [2.39, -0.181, 19.304], [8.462, 10.071, 16.699], [5.621, 3.907, 16.934], [7.538, 6.804, 22.141], [1.974, 3.07, 21.358], [5.835, 6.826, 23.36], [0.554, 2.994, 22.946], [6.93, 8.796, 17.483], [4.549, 2.401, 19.174], [3.022, 1.454, 14.645], [1.357, 8.18, 17.224], [5.282, 9.286, 15.965], [8.786, 1.026, 20.485], [4.3, 8.4, 17.794], [10.131, 8.584, 22.762], [3.873, 8.802, 20.736], [4.849, 4.471, 19.09], [1.269, 5.054, 16.518], [10.103, 1.638, 18.923], [8.597, 7.562, 23.534], [8.883, 5.686, 20.996], [9.746, 4.613, 22.521], [6.264, 1.46, 21.534], [3.106, 1.344, 17.961], [3.287, 1.62, 21.885], [5.467, 4.901, 21.112], [5.104, 2.114, 14.365], [2.902, 4.526, 22.364], [3.551, 10.003, 23.126], [9.056, 8.517, 21.052], [6.958, 3.382, 21.379], [6.93, 3.463, 19.415], [1.541, 2.473, 18.579], [2.189, 6.632, 19.609], [10.83, 6.273, 23.007], [4.746, 8.44, 22.596], [10.496, 6.655, 16.386], [0.803, 9.65, 15.727], [5.204, 3.161, 23.441], [6.064, 10.021, 23.087], [8.591, 2.801, 22.425], [2.385, 0.264, 16.476], [6.18, 6.248, 18.995], [1.321, 4.701, 18.491], [2.962, 4.212, 19.906], [9.958, 1.305, 22.304], [7.889, 1.434, 17.611], [0.779, -0.144, 22.914], [3.403, 2.698, 16.442], [6.288, 1.415, 18.809], [7.4, 10.121, 21.461], [2.537, 8.354, 18.714], [4.239, 10.153, 14.587], [3.45, 6.854, 22.822], [2.26, -0.276, 21.393], [10.222, 0.115, 17.675], [1.866, 6.331, 21.615], [6.371, 8.275, 21.193], [0.816, 1.339, 20.768], [0.649, 4.615, 20.932], [1.408, 8.3, 21.73], [10.377, 6.165, 18.386], [3.54, 5.058, 17.647], [6.909, -0.094, 15.295], [6.646, 9.043, 12.254], [1.581, -0.129, 13.972], [1.547, 8.518, 12.709], [5.642, 7.743, 14.863], [9.582, 0.063, 15.102], [8.436, 3.35, 14.96], [8.201, 8.056, 13.949], [1.415, 2.647, 14.752], [1.475, 4.669, 14.107], [5.284, 5.963, 13.672], [10.238, 1.648, 13.375], [0.987, 7.87, 14.708], [9.962, 5.635, 14.568], [8.434, 5.273, 18.705], [4.519, 5.726, 11.695], [5.777, 0.413, 13.006], [6.711, 2.286, 15.672]]}, "run_times": ["melt and quench of 2 cells with the learned potential PET-MAD, 64 runs (163 atoms): 2,223 to 6,086 s each on 4 vCPUs (AMD EPYC, Intel Xeon).", "r²SCAN relaxation, 128 runs (163 atoms): 107 to 1,267 s each on 16 vCPUs (AMD EPYC, Intel Xeon).", "HSE06 single point, 4 runs (163 atoms): 440 to 743 s each on 16 vCPUs (AMD EPYC)."]}